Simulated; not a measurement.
{"material": "TiPdGe on BP(110)", "family": "metallic compounds on III–V and II–VI semiconductors", "design": {"semiconductor": "BP", "face": "(110)", "contact": "TiPdGe"}, "name": "TiPdGe on BP(110)", "semiconductor": "BP", "semiconductor_face": "(110)", "contact": "TiPdGe", "contact_structure": "relaxed from COD 8102974", "contact_space_group": "P-62m", "spin": "none, so any magnetic order is left out", "terminating_element": null, "segregated_element": null, "method": "Periodic cells of alternating semiconductor and contact, each with two interfaces and its own orientation of the contact, which takes the strain. The learned potential PET-MAD chose each cell's endings and arrangement. Our DFT code then relaxed all but the semiconductor's middle in r²SCAN (PAW, 480 eV). A barrier joins r²SCAN's Fermi level to the bulk's HSE06 band edges through the electrostatic potential in that middle, with spin–orbit coupling in the valence edge. It and the interface energy are means of the cell's two interfaces. The interface energy is against the bulk semiconductor and the strained contact, whose strain energy is the learned potential's, at the chemical potentials given, which are in the middle of any range that is left free, and against the pure element for any added atoms. That with no reservoir has each cell at the potentials that favour it least, of those that the two crystals allow. A relaxation has settled once its forces are under 0.12 eV/Å and the next step promises under 0.03 eV, or once they are under 0.35 eV/Å and two steps have gained under 0.03 eV.", "check_against_measurements": {"summary": "This method failed its comparison with measurements on such contacts. Against 47 published barriers of cleanly laid contacts on III–V crystals, nearly all pure metals and two on an antimony-covered face, it was 0.30 eV off (root mean square), and 0.19 eV too low on average. The difference between two contacts on one crystal was 0.22 eV off, which is worse than the 0.17 eV of predicting none, though the difference between two semiconductors under one metal did beat that. These compounds, the ordered alloys and interface energies are unchecked. So these values are this method's, and aren't known to be a real contact's.", "properties": {}}, "notes": ["every interface is clean and at 0 K; the search lets the outer 3 to 4 Å of each crystal mix, which for a reactive metal can take up most or all of the contact, as that may be only 11 Å thick", "the search is short and can miss the lowest arrangement, and the barriers have no image lowering or band bending", "the k-mesh is shifted to leave out the zone's centre, so states at a band's very edge aren't sampled; a negative barrier means that the Fermi level lies in the band, and its size is rough", "VASP supplied the band edges' small steps from the k-mesh to the true extrema, and the spin–orbit shift"], "caution": "Some of these results are doubtful; see the notes after them.", "electron_barrier_eV": 1.08, "hole_barrier_eV": 0.87, "hse06_band_gap_eV": 1.95, "interface_energy_J_per_m2": 1.61, "interface_energy_with_no_reservoir_J_per_m2": 2.38, "values_are": "means over the cells", "cells_without_a_result": 0, "barrier_standard_error_eV": 0.14, "barrier_standard_error_is": "from these cells' scatter", "chemical_potentials_against_the_elements_eV": {"B": -0.48, "P": -0.48, "Ti": -0.71, "Pd": -0.71, "Ge": -0.71}, "cells": [{"contact_face": "(10-10)", "contact_strains_percent": [4.3, -5.2], "area_angstrom2": 72.6, "formula": "B74Ge24P75Pd24Ti29", "electron_barrier_eV": 0.93, "hole_barrier_eV": 1.01, "interface_energy_J_per_m2": 1.6, "rough_electron_barriers_at_the_semiconductors_upper_and_lower_faces_from_the_field_in_its_middle_eV": [0.81, 1.05], "k_mesh": [4, 4, 1], "largest_force_eV_per_angstrom": 0.103, "relaxation_settled": true, "thickest_mixed_layer_angstrom": 0.4, "contact_atoms": 77, "contact_atoms_over_3.6_angstrom_from_the_semiconductors": 55, "structure_from_the_learned_potential": {"lattice_angstrom": [[-6.409, 4.532, 0.0], [-3.205, -9.064, 0.0], [-0.401, -5.083, 40.698]], "species": ["Ti", "Ti", "Ti", "Ge", "Ge", "Ge", "Pd", "Pd", "Pd", "Ge", "Pd", "Ti", "Pd", "Pd", "Ge", "Ti", "Ge", "Ti", "Ti", "B", "P", "P", "B", "B", "P", "B", "P", "P", "B", "P", "B", "P", "P", "B", "B", "P", "B", "P", "B", "P", "B", "B", "B", "P", "B", "P", "P", "B", "P", "B", "P", "B", "P", "B", "P", "B", "P", "B", "P", "B", "P", "B", "P", "B", "P", "B", "P", "B", "P", "B", "P", "B", "P", "B", "P", "B", "P", "B", "P", "B", "P", "B", "P", "B", "P", "B", "P", "B", "P", "B", "P", "B", "P", "B", "P", "B", "P", "B", "P", "B", "P", "B", "P", "B", "P", "B", "P", "B", "P", "B", "P", "B", "P", "B", "P", "B", "P", "B", "P", "B", "P", "B", "P", "B", "P", "B", "P", "B", "P", "B", "P", "P", "B", "P", "P", "B", "B", "B", "P", "P", "B", "B", "P", "P", "P", "B", "B", "P", "B", "B", "B", "P", "P", "B", "P", "P", "B", "B", "P", "P", "B", "B", "P", "P", "B", "P", "P", "Ti", "Ti", "Ti", "B", "Ti", "Ti", "Ti", "Ti", "Pd", "Pd", "Ge", "Ge", "Ge", "Pd", "Pd", "Pd", "Pd", "Ti", "Ti", "Ti", "Ge", "Ge", "Ge", "Pd", "Pd", "Pd", "Ge", "Ge", "Ge", "Ti", "Ti", "Ti", "Ti", "Ti", "Ti", "Ge", "Ge", "Ge", "Pd", "Pd", "Pd", "Pd", "Pd", "Pd", "Ti", "Ti", "Ti", "Ge", "Ge", "Ge", "Pd", "Pd", "Pd", "Ge", "Ge", "Ge", "Ti", "Ti", "Ti"], "cartesian_positions_angstrom": [[-5.591, -7.043, -14.996], [-5.488, 0.41, -15.03], [-2.302, -5.776, -14.879], [-6.029, -2.154, -14.58], [-3.122, -8.296, -14.467], [-2.927, -0.648, -14.469], [-4.829, 3.352, -14.074], [-2.132, -3.055, -13.989], [-4.632, -4.256, -14.002], [-6.329, 1.811, -12.914], [-3.808, 1.047, -12.805], [-7.6, -3.159, -12.806], [-4.285, -7.065, -12.63], [-6.532, -0.679, -12.589], [-6.116, -5.446, -12.485], [-4.211, -1.836, -12.418], [-2.721, -5.133, -12.316], [-1.403, -0.801, -12.146], [-4.964, 3.215, -11.031], [-3.138, -0.164, -10.485], [-4.796, -3.323, -10.47], [-1.59, 1.1, -10.469], [-6.395, -4.452, -10.452], [-6.471, 0.026, -10.438], [-8.059, -3.349, -10.434], [-3.136, -4.369, -10.422], [-4.759, 0.91, -10.411], [-1.562, -3.2, -10.408], [-0.056, -0.002, -10.329], [-3.183, -5.615, -8.885], [-4.784, -6.776, -8.872], [-6.386, -5.66, -8.871], [-6.434, -1.133, -8.862], [-4.768, 2.239, -8.829], [-4.817, -2.251, -8.819], [-3.186, -1.16, -8.81], [-8.023, -2.249, -8.804], [-6.409, 3.369, -8.756], [-1.594, -2.266, -8.73], [-4.796, -7.921, -7.239], [-6.413, -4.52, -7.234], [-6.412, -0.01, -7.23], [-3.194, 0.0, -7.225], [-4.808, -3.39, -7.226], [-3.21, -4.534, -7.227], [-4.798, 1.122, -7.223], [-8.007, -3.384, -7.213], [-9.586, -4.515, -7.188], [-1.601, -3.415, -7.184], [-4.805, -2.269, -5.611], [-6.408, -5.664, -5.625], [-4.805, 2.268, -5.614], [-6.401, -1.132, -5.615], [-1.601, -2.269, -5.598], [-3.206, -5.664, -5.619], [-4.804, -6.797, -5.619], [-3.201, -1.131, -5.614], [-8.007, -2.26, -5.608], [-6.409, 3.398, -5.602], [-3.205, 0.0, -4.006], [-4.807, -3.399, -4.006], [-6.409, -4.532, -4.006], [-4.807, 1.133, -4.006], [0.0, 0.0, -4.006], [-1.602, -3.399, -4.006], [-3.205, -4.532, -4.006], [-1.602, 1.133, -4.006], [-6.409, 0.0, -4.006], [-8.012, -3.399, -4.006], [-4.807, -6.798, -2.403], [-3.205, -1.133, -2.403], [-4.807, -2.266, -2.403], [-6.409, -5.665, -2.403], [-8.012, -2.266, -2.403], [-6.409, 3.399, -2.403], [-1.602, -2.266, -2.403], [-3.205, -5.665, -2.403], [-4.807, 2.266, -2.403], [-6.409, -1.133, -2.403], [-3.205, -4.532, -0.801], [-1.602, 1.133, -0.801], [-3.205, 0.0, -0.801], [-4.807, -3.399, -0.801], [-6.409, 0.0, -0.801], [-8.012, -3.399, -0.801], [0.0, 0.0, -0.801], [-1.602, -3.399, -0.801], [-6.409, -4.532, -0.801], [-4.807, 1.133, -0.801], [-1.602, -2.266, 0.801], [-3.205, -5.665, 0.801], [-4.807, -6.798, 0.801], [-3.205, -1.133, 0.801], [-4.807, 2.266, 0.801], [-6.409, -1.133, 0.801], [-8.012, -2.266, 0.801], [-6.409, 3.399, 0.801], [-4.807, -2.266, 0.801], [-6.409, -5.665, 0.801], [0.0, 0.0, 2.403], [-1.602, -3.399, 2.403], [-3.205, -4.532, 2.403], [-1.602, 1.133, 2.403], [-6.409, -4.532, 2.403], [-4.807, 1.133, 2.403], [-6.409, 0.0, 2.403], [-8.012, -3.399, 2.403], [-3.205, 0.0, 2.403], [-4.807, -3.399, 2.403], [-8.012, -2.266, 4.006], [-6.409, 3.399, 4.006], [-1.602, -2.266, 4.006], [-3.205, -5.665, 4.006], [-4.807, -2.266, 4.006], [-6.409, -5.665, 4.006], [-4.807, 2.266, 4.006], [-6.409, -1.133, 4.006], [-4.807, -6.798, 4.006], [-3.205, -1.133, 4.006], [-6.415, -0.004, 5.618], [-8.013, -3.399, 5.617], [-0.002, -0.003, 5.608], [-1.607, -3.4, 5.618], [-3.208, -0.003, 5.615], [-4.81, -3.398, 5.618], [-6.412, -4.53, 5.607], [-4.811, 1.128, 5.606], [-3.206, -4.533, 5.613], [-1.603, 1.127, 5.598], [-4.809, -6.798, 7.186], [-6.411, -5.673, 7.199], [-6.413, 3.387, 7.206], [-4.813, 2.256, 7.205], [-3.205, -5.664, 7.217], [-3.211, -1.139, 7.227], [-4.814, -2.264, 7.23], [-1.609, -2.272, 7.231], [-8.013, -2.266, 7.23], [-6.42, -1.129, 7.234], [-1.609, 1.117, 8.762], [-6.392, -4.539, 8.801], [-0.005, -0.009, 8.799], [-4.825, 1.126, 8.81], [-8.011, -3.437, 8.822], [-4.801, -3.41, 8.835], [-3.233, 0.008, 8.829], [-3.194, -4.527, 8.829], [-1.615, -3.385, 8.861], [-6.432, 0.008, 8.852], [-4.788, -6.833, 10.34], [-4.827, 2.27, 10.373], [-6.408, -5.684, 10.39], [-6.408, 3.405, 10.405], [-4.819, -2.28, 10.433], [-6.446, -1.18, 10.436], [-3.161, -5.697, 10.412], [-1.62, -2.211, 10.453], [-8.01, -2.357, 10.445], [-3.25, -1.115, 10.467], [-1.613, 0.991, 11.85], [-6.434, -4.578, 12.005], [-6.417, 4.391, 12.057], [-4.841, -3.372, 12.105], [-4.731, 1.402, 12.106], [-3.256, 0.063, 12.116], [-8.039, -3.542, 12.155], [-1.589, -2.972, 12.245], [-4.583, -5.685, 12.411], [-8.037, -0.93, 12.453], [-5.125, -1.073, 12.627], [-6.4, 0.765, 12.776], [-5.905, 2.73, 13.955], [-3.228, -3.183, 14.014], [-3.827, -8.049, 13.979], [-5.947, -4.546, 14.343], [-2.952, -0.502, 14.364], [-7.731, -2.688, 14.37], [-3.397, 2.023, 14.658], [-3.373, -5.633, 14.693], [-6.624, 0.246, 14.748], [-5.288, -1.804, 15.234], [-7.624, -5.842, 16.693], [-4.193, -4.228, 16.625], [-0.68, -2.668, 16.614], [-4.777, -6.988, 16.588], [-7.915, -0.961, 16.642], [-4.584, 0.494, 16.611], [-0.277, -0.262, 16.094], [-6.766, -3.429, 16.662], [-3.145, -1.894, 16.562], [-1.895, -0.31, 18.085], [-8.878, -3.543, 18.098], [-5.331, -1.895, 18.084], [-3.342, 1.794, 18.541], [-3.377, -5.716, 18.513], [-6.534, 0.286, 18.525], [-5.914, 2.845, 18.968], [-5.93, -4.697, 18.887], [-2.681, -3.136, 18.878], [-4.319, -7.675, 20.09], [-7.524, -1.714, 19.955], [-4.272, -0.177, 19.989], [-1.758, -1.192, 20.438], [-8.172, -4.219, 20.428], [-4.958, -2.715, 20.401], [-7.053, 1.106, 20.833], [-7.003, -6.403, 20.836], [-3.753, -4.864, 20.824], [-2.543, 0.209, 22.351], [-2.523, -7.4, 22.376], [-5.74, -1.321, 22.316], [-6.279, 3.487, 22.352], [-6.279, -4.029, 22.353], [-3.067, -2.516, 22.358], [-4.993, 1.044, 22.332], [-4.954, -6.447, 22.36], [-1.744, -5.052, 22.375], [-7.033, 1.125, 23.903], [-7.025, -6.401, 23.835], [-3.757, -4.84, 23.893], [-1.746, -1.154, 24.289], [-8.209, -4.266, 24.331], [-4.991, -2.64, 24.264], [-4.274, -0.11, 24.688], [-4.293, -7.672, 24.629], [-7.525, -1.783, 24.765]]}, "structure_relaxed_in_r2scan": {"lattice_angstrom": [[-6.409, 4.532, 0.0], [-3.205, -9.064, 0.0], [-0.392, -5.117, 40.711]], "species": ["Ti", "Ti", "Ti", "Ge", "Ge", "Ge", "Pd", "Pd", "Pd", "Ge", "Pd", "Ti", "Pd", "Pd", "Ge", "Ti", "Ge", "Ti", "Ti", "B", "P", "P", "B", "B", "P", "B", "P", "P", "B", "P", "B", "P", "P", "B", "B", "P", "B", "P", "B", "P", "B", "B", "B", "P", "B", "P", "P", "B", "P", "B", "P", "B", "P", "B", "P", "B", "P", "B", "P", "B", "P", "B", "P", "B", "P", "B", "P", "B", "P", "B", "P", "B", "P", "B", "P", "B", "P", "B", "P", "B", "P", "B", "P", "B", "P", "B", "P", "B", "P", "B", "P", "B", "P", "B", "P", "B", "P", "B", "P", "B", "P", "B", "P", "B", "P", "B", "P", "B", "P", "B", "P", "B", "P", "B", "P", "B", "P", "B", "P", "B", "P", "B", "P", "B", "P", "B", "P", "B", "P", "B", "P", "P", "B", "P", "P", "B", "B", "B", "P", "P", "B", "B", "P", "P", "P", "B", "B", "P", "B", "B", "B", "P", "P", "B", "P", "P", "B", "B", "P", "P", "B", "B", "P", "P", "B", "P", "P", "Ti", "Ti", "Ti", "B", "Ti", "Ti", "Ti", "Ti", "Pd", "Pd", "Ge", "Ge", "Ge", "Pd", "Pd", "Pd", "Pd", "Ti", "Ti", "Ti", "Ge", "Ge", "Ge", "Pd", "Pd", "Pd", "Ge", "Ge", "Ge", "Ti", "Ti", "Ti", "Ti", "Ti", "Ti", "Ge", "Ge", "Ge", "Pd", "Pd", "Pd", "Pd", "Pd", "Pd", "Ti", "Ti", "Ti", "Ge", "Ge", "Ge", "Pd", "Pd", "Pd", "Ge", "Ge", "Ge", "Ti", "Ti", "Ti"], "cartesian_positions_angstrom": [[-5.59, -7.048, -14.979], [-5.495, 0.415, -15.046], [-2.317, -5.75, -14.883], [-6.059, -2.146, -14.562], [-3.125, -8.268, -14.524], [-2.914, -0.623, -14.476], [-4.826, 3.378, -14.077], [-2.134, -3.039, -13.97], [-4.626, -4.273, -13.992], [-6.334, 1.828, -12.922], [-3.87, 1.052, -12.84], [-7.723, -3.088, -12.816], [-4.3, -7.094, -12.636], [-6.524, -0.661, -12.571], [-6.122, -5.461, -12.501], [-4.245, -1.81, -12.453], [-2.757, -5.113, -12.35], [-1.45, -0.864, -12.089], [-4.924, 3.237, -11.018], [-3.156, -0.172, -10.466], [-4.776, -3.305, -10.467], [-1.597, 1.081, -10.458], [-6.376, -4.447, -10.451], [-6.477, 0.025, -10.425], [-8.086, -3.35, -10.416], [-3.139, -4.376, -10.427], [-4.781, 0.909, -10.428], [-1.562, -3.197, -10.399], [-0.052, -0.007, -10.293], [-3.185, -5.624, -8.887], [-4.787, -6.786, -8.862], [-6.378, -5.661, -8.858], [-6.434, -1.13, -8.856], [-4.773, 2.237, -8.825], [-4.822, -2.254, -8.807], [-3.192, -1.159, -8.794], [-8.02, -2.252, -8.792], [-6.418, 3.375, -8.738], [-1.597, -2.259, -8.719], [-4.795, -7.924, -7.235], [-6.41, -4.523, -7.226], [-6.411, -0.009, -7.225], [-3.196, 0.002, -7.22], [-4.811, -3.394, -7.224], [-3.213, -4.536, -7.229], [-4.798, 1.122, -7.221], [-8.008, -3.387, -7.206], [-9.589, -4.521, -7.18], [-1.6, -3.417, -7.184], [-4.806, -2.272, -5.61], [-6.41, -5.667, -5.621], [-4.806, 2.263, -5.616], [-6.401, -1.132, -5.612], [-1.604, -2.271, -5.597], [-3.208, -5.663, -5.62], [-4.805, -6.798, -5.619], [-3.204, -1.133, -5.61], [-8.007, -2.258, -5.604], [-6.409, 3.395, -5.598], [-3.205, 0.0, -4.006], [-4.807, -3.399, -4.006], [-6.409, -4.532, -4.006], [-4.807, 1.133, -4.006], [0.0, 0.0, -4.006], [-1.602, -3.399, -4.006], [-3.205, -4.532, -4.006], [-1.602, 1.133, -4.006], [-6.409, 0.0, -4.006], [-8.012, -3.399, -4.006], [-4.807, -6.798, -2.403], [-3.205, -1.133, -2.403], [-4.807, -2.266, -2.403], [-6.409, -5.665, -2.403], [-8.012, -2.266, -2.403], [-6.409, 3.399, -2.403], [-1.602, -2.266, -2.403], [-3.205, -5.665, -2.403], [-4.807, 2.266, -2.403], [-6.409, -1.133, -2.403], [-3.205, -4.532, -0.801], [-1.602, 1.133, -0.801], [-3.205, 0.0, -0.801], [-4.807, -3.399, -0.801], [-6.409, 0.0, -0.801], [-8.012, -3.399, -0.801], [0.0, 0.0, -0.801], [-1.602, -3.399, -0.801], [-6.409, -4.532, -0.801], [-4.807, 1.133, -0.801], [-1.602, -2.266, 0.801], [-3.205, -5.665, 0.801], [-4.807, -6.798, 0.801], [-3.205, -1.133, 0.801], [-4.807, 2.266, 0.801], [-6.409, -1.133, 0.801], [-8.012, -2.266, 0.801], [-6.409, 3.399, 0.801], [-4.807, -2.266, 0.801], [-6.409, -5.665, 0.801], [0.0, 0.0, 2.403], [-1.602, -3.399, 2.403], [-3.205, -4.532, 2.403], [-1.602, 1.133, 2.403], [-6.409, -4.532, 2.403], [-4.807, 1.133, 2.403], [-6.409, 0.0, 2.403], [-8.012, -3.399, 2.403], [-3.205, 0.0, 2.403], [-4.807, -3.399, 2.403], [-8.012, -2.266, 4.006], [-6.409, 3.399, 4.006], [-1.602, -2.266, 4.006], [-3.205, -5.665, 4.006], [-4.807, -2.266, 4.006], [-6.409, -5.665, 4.006], [-4.807, 2.266, 4.006], [-6.409, -1.133, 4.006], [-4.807, -6.798, 4.006], [-3.205, -1.133, 4.006], [-6.41, -0.004, 5.614], [-8.011, -3.399, 5.617], [0.003, -0.004, 5.61], [-1.604, -3.4, 5.617], [-3.204, -0.004, 5.612], [-4.811, -3.399, 5.616], [-6.41, -4.536, 5.613], [-4.807, 1.13, 5.604], [-3.205, -4.534, 5.611], [-1.599, 1.127, 5.598], [-4.804, -6.803, 7.189], [-6.406, -5.677, 7.209], [-6.413, 3.387, 7.207], [-4.812, 2.256, 7.204], [-3.201, -5.668, 7.216], [-3.209, -1.136, 7.224], [-4.809, -2.267, 7.225], [-1.609, -2.272, 7.229], [-8.007, -2.271, 7.236], [-6.415, -1.13, 7.232], [-1.606, 1.114, 8.765], [-6.388, -4.543, 8.81], [-0.001, -0.014, 8.807], [-4.822, 1.124, 8.803], [-8.008, -3.44, 8.83], [-4.795, -3.41, 8.826], [-3.227, 0.004, 8.82], [-3.189, -4.535, 8.824], [-1.613, -3.384, 8.857], [-6.432, 0.004, 8.848], [-4.777, -6.847, 10.339], [-4.824, 2.263, 10.363], [-6.41, -5.678, 10.4], [-6.405, 3.398, 10.411], [-4.81, -2.27, 10.403], [-6.444, -1.177, 10.425], [-3.141, -5.705, 10.39], [-1.617, -2.214, 10.449], [-7.994, -2.362, 10.443], [-3.239, -1.098, 10.451], [-1.601, 0.972, 11.859], [-6.433, -4.562, 12.006], [-6.391, 4.383, 12.06], [-4.826, -3.351, 12.072], [-4.707, 1.409, 12.083], [-3.245, 0.066, 12.102], [-8.029, -3.536, 12.14], [-1.565, -2.941, 12.256], [-4.593, -5.672, 12.37], [-8.039, -0.91, 12.463], [-5.097, -1.06, 12.646], [-6.379, 0.768, 12.764], [-5.933, 2.705, 13.928], [-3.247, -3.189, 13.963], [-3.766, -8.021, 13.964], [-5.946, -4.546, 14.374], [-2.947, -0.454, 14.41], [-7.724, -2.654, 14.357], [-3.464, 2.034, 14.712], [-3.417, -5.613, 14.689], [-6.575, 0.254, 14.766], [-5.264, -1.8, 15.189], [-7.624, -5.781, 16.733], [-4.212, -4.213, 16.633], [-0.676, -2.642, 16.615], [-4.822, -6.954, 16.588], [-7.949, -0.933, 16.628], [-4.59, 0.504, 16.638], [-0.305, -0.232, 16.116], [-6.778, -3.366, 16.651], [-3.131, -1.9, 16.52], [-1.938, -0.34, 18.088], [-8.835, -3.538, 18.112], [-5.292, -1.896, 18.083], [-3.351, 1.797, 18.541], [-3.388, -5.722, 18.497], [-6.531, 0.275, 18.514], [-5.942, 2.869, 18.953], [-5.947, -4.694, 18.891], [-2.681, -3.132, 18.875], [-4.335, -7.668, 20.066], [-7.528, -1.718, 19.955], [-4.266, -0.174, 20.01], [-1.765, -1.179, 20.449], [-8.19, -4.215, 20.449], [-4.965, -2.72, 20.398], [-7.067, 1.113, 20.816], [-7.019, -6.399, 20.831], [-3.741, -4.869, 20.822], [-2.548, 0.238, 22.364], [-2.609, -7.382, 22.374], [-5.729, -1.32, 22.32], [-6.29, 3.485, 22.361], [-6.297, -4.017, 22.364], [-3.074, -2.512, 22.346], [-5.005, 1.056, 22.333], [-4.993, -6.402, 22.37], [-1.724, -5.072, 22.355], [-7.058, 1.148, 23.867], [-7.037, -6.402, 23.861], [-3.71, -4.832, 23.89], [-1.766, -1.151, 24.301], [-8.231, -4.259, 24.325], [-4.984, -2.651, 24.275], [-4.284, -0.103, 24.703], [-4.299, -7.666, 24.666], [-7.522, -1.794, 24.747]]}}, {"contact_face": "(10-10)", "contact_strains_percent": [4.3, -5.2], "area_angstrom2": 72.6, "formula": "B60Ge24P64Pd24Ti27", "electron_barrier_eV": 1.22, "hole_barrier_eV": 0.73, "interface_energy_J_per_m2": 1.63, "k_mesh": [4, 4, 1], "largest_force_eV_per_angstrom": 0.1, "relaxation_settled": true, "thickest_mixed_layer_angstrom": 0.0, "contact_atoms": 75, "contact_atoms_over_3.6_angstrom_from_the_semiconductors": 52, "structure_from_the_learned_potential": {"lattice_angstrom": [[-6.409, 4.532, 0.0], [-3.205, -9.064, 0.0], [1.355, -0.809, 36.639]], "species": ["Ti", "Ti", "Ti", "Ge", "Ge", "Ge", "Pd", "Pd", "Pd", "Ge", "Pd", "Ti", "Pd", "Ti", "Ge", "Pd", "Ge", "Ti", "P", "P", "B", "B", "B", "P", "B", "P", "P", "P", "P", "B", "P", "B", "B", "P", "P", "B", "B", "B", "B", "P", "B", "P", "B", "P", "P", "B", "P", "B", "P", "B", "P", "B", "P", "B", "P", "B", "P", "B", "P", "B", "P", "B", "P", "B", "P", "B", "P", "B", "P", "B", "P", "B", "P", "B", "P", "B", "P", "B", "P", "B", "P", "B", "P", "B", "P", "B", "P", "B", "P", "B", "P", "B", "P", "B", "P", "B", "P", "B", "P", "B", "P", "B", "P", "B", "P", "B", "P", "B", "P", "B", "P", "B", "P", "B", "P", "B", "P", "B", "P", "B", "P", "B", "P", "B", "P", "B", "P", "B", "B", "B", "B", "P", "B", "P", "P", "P", "P", "B", "P", "P", "P", "P", "Ti", "Ti", "Ti", "Ti", "Ti", "Pd", "Ti", "Ge", "Ge", "Pd", "Ge", "Pd", "Pd", "Pd", "Pd", "Ti", "Ti", "Ti", "Ge", "Ge", "Ge", "Pd", "Pd", "Pd", "Ge", "Ge", "Ge", "Ti", "Ti", "Ti", "Ti", "Ti", "Ti", "Ge", "Ge", "Ge", "Pd", "Pd", "Pd", "Pd", "Pd", "Pd", "Ti", "Ti", "Ti", "Ge", "Ge", "Ge", "Pd", "Pd", "Pd", "Ge", "Ge", "Ge", "Ti", "Ti", "Ti"], "cartesian_positions_angstrom": [[-4.931, -1.485, -14.71], [-8.003, -3.127, -14.637], [-1.554, -0.106, -14.593], [-4.198, 1.014, -14.291], [-7.581, -0.545, -14.228], [-4.162, -6.538, -14.218], [-4.993, -4.239, -13.823], [-5.5, 3.179, -13.775], [-2.463, -2.959, -13.769], [-7.038, -4.559, -12.53], [-3.192, -0.541, -12.533], [-6.127, 0.748, -12.478], [-3.172, -7.746, -12.385], [-6.118, -6.98, -12.285], [-4.735, -2.345, -12.24], [-7.24, -1.781, -12.073], [-0.846, -1.297, -11.975], [-3.123, -4.855, -11.531], [-1.503, -3.336, -10.542], [-4.745, 1.164, -10.47], [-6.445, -0.084, -10.439], [-3.164, 0.086, -10.416], [-6.472, -4.544, -10.37], [-8.033, -3.383, -10.35], [-0.083, 0.041, -10.353], [-4.806, -7.824, -10.328], [-4.807, -3.541, -10.308], [-3.183, -5.621, -8.912], [-3.18, -1.137, -8.887], [-1.581, -2.263, -8.852], [-6.396, -1.147, -8.826], [-4.837, 2.268, -8.821], [-4.783, -2.276, -8.813], [-6.432, -5.682, -8.813], [-6.415, 3.414, -8.811], [-8.019, -2.245, -8.76], [-4.789, -6.734, -8.751], [-3.193, -4.519, -7.257], [-3.197, -0.004, -7.242], [-1.593, -3.397, -7.245], [-6.402, -0.006, -7.222], [-4.809, 1.127, -7.226], [-6.415, -4.525, -7.211], [-4.799, -3.395, -7.206], [-4.802, -7.919, -7.199], [-3.203, -9.058, -7.196], [-8.012, -3.395, -7.19], [-4.803, -2.264, -5.605], [-6.408, -5.666, -5.611], [-4.804, 2.26, -5.614], [-6.409, -1.133, -5.612], [-1.6, -2.271, -5.622], [-3.201, -5.656, -5.63], [-4.803, -6.795, -5.6], [-3.2, -1.131, -5.624], [-8.013, -2.261, -5.598], [-6.408, 3.394, -5.607], [-3.205, 0.0, -4.006], [-4.807, -3.399, -4.006], [-6.409, -4.532, -4.006], [-4.807, 1.133, -4.006], [0.0, 0.0, -4.006], [-1.602, -3.399, -4.006], [-3.205, -4.532, -4.006], [-1.602, 1.133, -4.006], [-6.409, 0.0, -4.006], [-8.012, -3.399, -4.006], [-4.807, -6.798, -2.403], [-3.205, -1.133, -2.403], [-4.807, -2.266, -2.403], [-6.409, -5.665, -2.403], [-8.012, -2.266, -2.403], [-6.409, 3.399, -2.403], [-1.602, -2.266, -2.403], [-3.205, -5.665, -2.403], [-4.807, 2.266, -2.403], [-6.409, -1.133, -2.403], [-3.205, -4.532, -0.801], [-1.602, 1.133, -0.801], [-3.205, 0.0, -0.801], [-4.807, -3.399, -0.801], [-6.409, 0.0, -0.801], [-8.012, -3.399, -0.801], [0.0, 0.0, -0.801], [-1.602, -3.399, -0.801], [-6.409, -4.532, -0.801], [-4.807, 1.133, -0.801], [-1.602, -2.266, 0.801], [-3.205, -5.665, 0.801], [-4.807, -6.798, 0.801], [-3.205, -1.133, 0.801], [-4.807, 2.266, 0.801], [-6.409, -1.133, 0.801], [-8.012, -2.266, 0.801], [-6.409, 3.399, 0.801], [-4.807, -2.266, 0.801], [-6.409, -5.665, 0.801], [0.0, 0.0, 2.403], [-1.602, -3.399, 2.403], [-3.205, -4.532, 2.403], [-1.602, 1.133, 2.403], [-6.409, -4.532, 2.403], [-4.807, 1.133, 2.403], [-6.409, 0.0, 2.403], [-8.012, -3.399, 2.403], [-3.205, 0.0, 2.403], [-4.807, -3.399, 2.403], [-8.012, -2.266, 4.006], [-6.409, 3.399, 4.006], [-1.602, -2.266, 4.006], [-3.205, -5.665, 4.006], [-4.807, -2.266, 4.006], [-6.409, -5.665, 4.006], [-4.807, 2.266, 4.006], [-6.409, -1.133, 4.006], [-4.807, -6.798, 4.006], [-3.205, -1.133, 4.006], [-6.429, -0.01, 5.623], [-8.022, -3.425, 5.597], [0.001, -0.021, 5.632], [-1.61, -3.413, 5.618], [-3.213, 0.02, 5.584], [-4.79, -3.381, 5.617], [-6.388, -4.495, 5.612], [-4.819, 1.125, 5.619], [-3.21, -4.523, 5.624], [-1.594, 1.116, 5.583], [-4.833, -6.773, 7.05], [-4.774, 2.317, 7.158], [-8.094, -2.327, 7.188], [-1.58, -2.269, 7.182], [-3.114, -1.072, 7.201], [-4.792, -2.312, 7.246], [-6.478, -1.166, 7.234], [-6.393, -5.646, 7.194], [-6.411, 3.388, 7.276], [-3.232, -5.676, 7.252], [-2.812, 0.193, 8.7], [-8.398, -3.453, 8.81], [-4.7, -3.416, 8.947], [-4.32, 1.459, 8.857], [-1.641, -2.998, 8.983], [-4.9, -0.952, 9.073], [-4.967, -6.773, 9.194], [-8.064, -0.914, 9.285], [-0.453, -0.549, 9.758], [-6.598, -3.76, 10.379], [-6.245, 1.13, 10.35], [-3.279, -2.431, 10.669], [-2.8, 0.121, 10.882], [-2.848, -7.278, 10.93], [-3.96, 2.635, 10.904], [-6.169, -1.307, 11.154], [-3.947, -5.076, 11.22], [-8.642, -4.369, 12.752], [-1.802, -1.178, 12.857], [-5.181, -2.826, 12.893], [-4.805, -7.516, 12.75], [-4.632, -0.03, 12.791], [-7.967, -1.53, 12.9], [-6.099, -5.122, 12.73], [-5.984, 2.287, 12.54], [-2.668, -3.618, 12.873], [-4.057, -5.169, 14.312], [-4.11, 2.392, 14.295], [-7.073, 0.924, 14.349], [-2.886, -7.388, 14.708], [-2.818, 0.226, 14.728], [-6.01, -1.326, 14.728], [-6.735, -3.882, 15.103], [-6.654, 3.634, 15.147], [-3.452, -2.333, 15.113], [-5.099, -6.875, 16.227], [-5.063, 0.65, 16.263], [-8.303, -0.846, 16.192], [-4.447, -4.314, 16.611], [-4.419, 3.201, 16.65], [-1.226, -2.836, 16.654], [-5.598, -2.139, 17.037], [-8.833, -3.681, 17.022], [-2.371, -0.619, 17.049], [-3.669, -5.702, 18.532], [-3.644, 1.802, 18.575], [-6.854, 0.31, 18.564], [-6.325, -4.526, 18.565], [-6.312, 3.022, 18.569], [-3.121, -3.003, 18.563], [-7.651, -2.085, 18.515], [-1.202, 0.996, 18.591], [-4.423, -0.565, 18.607], [-5.632, -2.17, 20.082], [-8.777, -3.706, 20.111], [-2.345, -0.631, 20.064], [-4.423, -4.35, 20.493], [-4.4, 3.164, 20.5], [-1.236, -2.829, 20.507], [-8.282, -0.865, 20.795], [-5.052, -6.862, 20.974], [-5.165, 0.637, 20.963]]}, "structure_relaxed_in_r2scan": {"lattice_angstrom": [[-6.409, 4.532, 0.0], [-3.205, -9.064, 0.0], [1.339, -0.755, 36.654]], "species": ["Ti", "Ti", "Ti", "Ge", "Ge", "Ge", "Pd", "Pd", "Pd", "Ge", "Pd", "Ti", "Pd", "Ti", "Ge", "Pd", "Ge", "Ti", "P", "P", "B", "B", "B", "P", "B", "P", "P", "P", "P", "B", "P", "B", "B", "P", "P", "B", "B", "B", "B", "P", "B", "P", "B", "P", "P", "B", "P", "B", "P", "B", "P", "B", "P", "B", "P", "B", "P", "B", "P", "B", "P", "B", "P", "B", "P", "B", "P", "B", "P", "B", "P", "B", "P", "B", "P", "B", "P", "B", "P", "B", "P", "B", "P", "B", "P", "B", "P", "B", "P", "B", "P", "B", "P", "B", "P", "B", "P", "B", "P", "B", "P", "B", "P", "B", "P", "B", "P", "B", "P", "B", "P", "B", "P", "B", "P", "B", "P", "B", "P", "B", "P", "B", "P", "B", "P", "B", "P", "B", "B", "B", "B", "P", "B", "P", "P", "P", "P", "B", "P", "P", "P", "P", "Ti", "Ti", "Ti", "Ti", "Ti", "Pd", "Ti", "Ge", "Ge", "Pd", "Ge", "Pd", "Pd", "Pd", "Pd", "Ti", "Ti", "Ti", "Ge", "Ge", "Ge", "Pd", "Pd", "Pd", "Ge", "Ge", "Ge", "Ti", "Ti", "Ti", "Ti", "Ti", "Ti", "Ge", "Ge", "Ge", "Pd", "Pd", "Pd", "Pd", "Pd", "Pd", "Ti", "Ti", "Ti", "Ge", "Ge", "Ge", "Pd", "Pd", "Pd", "Ge", "Ge", "Ge", "Ti", "Ti", "Ti"], "cartesian_positions_angstrom": [[-4.874, -1.506, -14.737], [-8.09, -3.077, -14.704], [-1.519, -0.164, -14.529], [-4.188, 1.022, -14.304], [-7.538, -0.558, -14.229], [-4.186, -6.556, -14.209], [-5.057, -4.255, -13.838], [-5.504, 3.193, -13.782], [-2.492, -3.045, -13.707], [-7.086, -4.514, -12.527], [-3.19, -0.506, -12.558], [-6.121, 0.766, -12.468], [-3.104, -7.729, -12.361], [-6.118, -6.958, -12.252], [-4.626, -2.398, -12.282], [-7.132, -1.82, -12.071], [-0.827, -1.282, -11.956], [-3.086, -4.87, -11.491], [-1.492, -3.308, -10.506], [-4.757, 1.144, -10.447], [-6.479, -0.112, -10.456], [-3.167, 0.094, -10.423], [-6.483, -4.554, -10.381], [-8.033, -3.383, -10.331], [-0.09, 0.034, -10.35], [-4.803, -7.817, -10.318], [-4.82, -3.535, -10.328], [-3.181, -5.631, -8.893], [-3.186, -1.126, -8.879], [-1.588, -2.25, -8.835], [-6.407, -1.153, -8.832], [-4.852, 2.26, -8.815], [-4.786, -2.277, -8.822], [-6.442, -5.688, -8.811], [-6.42, 3.419, -8.792], [-8.025, -2.249, -8.747], [-4.799, -6.737, -8.742], [-3.197, -4.518, -7.255], [-3.205, -0.001, -7.239], [-1.598, -3.396, -7.234], [-6.409, -0.008, -7.224], [-4.817, 1.126, -7.219], [-6.419, -4.529, -7.213], [-4.801, -3.395, -7.21], [-4.807, -7.921, -7.192], [-3.208, -9.057, -7.186], [-8.014, -3.399, -7.18], [-4.807, -2.264, -5.607], [-6.409, -5.666, -5.61], [-4.807, 2.261, -5.611], [-6.412, -1.134, -5.612], [-1.6, -2.268, -5.618], [-3.206, -5.656, -5.628], [-4.808, -6.796, -5.597], [-3.204, -1.132, -5.623], [-8.016, -2.259, -5.595], [-6.409, 3.395, -5.601], [-3.205, 0.0, -4.006], [-4.807, -3.399, -4.006], [-6.409, -4.532, -4.006], [-4.807, 1.133, -4.006], [0.0, 0.0, -4.006], [-1.602, -3.399, -4.006], [-3.205, -4.532, -4.006], [-1.602, 1.133, -4.006], [-6.409, 0.0, -4.006], [-8.012, -3.399, -4.006], [-4.807, -6.798, -2.403], [-3.205, -1.133, -2.403], [-4.807, -2.266, -2.403], [-6.409, -5.665, -2.403], [-8.012, -2.266, -2.403], [-6.409, 3.399, -2.403], [-1.602, -2.266, -2.403], [-3.205, -5.665, -2.403], [-4.807, 2.266, -2.403], [-6.409, -1.133, -2.403], [-3.205, -4.532, -0.801], [-1.602, 1.133, -0.801], [-3.205, 0.0, -0.801], [-4.807, -3.399, -0.801], [-6.409, 0.0, -0.801], [-8.012, -3.399, -0.801], [0.0, 0.0, -0.801], [-1.602, -3.399, -0.801], [-6.409, -4.532, -0.801], [-4.807, 1.133, -0.801], [-1.602, -2.266, 0.801], [-3.205, -5.665, 0.801], [-4.807, -6.798, 0.801], [-3.205, -1.133, 0.801], [-4.807, 2.266, 0.801], [-6.409, -1.133, 0.801], [-8.012, -2.266, 0.801], [-6.409, 3.399, 0.801], [-4.807, -2.266, 0.801], [-6.409, -5.665, 0.801], [0.0, 0.0, 2.403], [-1.602, -3.399, 2.403], [-3.205, -4.532, 2.403], [-1.602, 1.133, 2.403], [-6.409, -4.532, 2.403], [-4.807, 1.133, 2.403], [-6.409, 0.0, 2.403], [-8.012, -3.399, 2.403], [-3.205, 0.0, 2.403], [-4.807, -3.399, 2.403], [-8.012, -2.266, 4.006], [-6.409, 3.399, 4.006], [-1.602, -2.266, 4.006], [-3.205, -5.665, 4.006], [-4.807, -2.266, 4.006], [-6.409, -5.665, 4.006], [-4.807, 2.266, 4.006], [-6.409, -1.133, 4.006], [-4.807, -6.798, 4.006], [-3.205, -1.133, 4.006], [-6.421, -0.012, 5.616], [-8.016, -3.425, 5.597], [0.007, -0.023, 5.628], [-1.604, -3.416, 5.603], [-3.21, 0.014, 5.587], [-4.785, -3.384, 5.612], [-6.385, -4.494, 5.609], [-4.809, 1.128, 5.619], [-3.199, -4.526, 5.616], [-1.587, 1.113, 5.579], [-4.81, -6.782, 7.047], [-4.76, 2.313, 7.162], [-8.088, -2.334, 7.195], [-1.576, -2.271, 7.159], [-3.115, -1.084, 7.194], [-4.773, -2.318, 7.241], [-6.47, -1.178, 7.214], [-6.373, -5.647, 7.18], [-6.406, 3.384, 7.27], [-3.222, -5.673, 7.227], [-2.847, 0.154, 8.716], [-8.329, -3.466, 8.815], [-4.745, -3.409, 8.973], [-4.284, 1.487, 8.875], [-1.642, -3.032, 8.934], [-4.913, -0.952, 9.064], [-5.007, -6.851, 9.17], [-8.042, -0.925, 9.272], [-0.473, -0.506, 9.751], [-6.602, -3.714, 10.464], [-6.223, 1.173, 10.298], [-3.226, -2.424, 10.66], [-2.794, 0.101, 10.932], [-2.9, -7.228, 10.917], [-3.817, 2.547, 11.034], [-6.193, -1.239, 11.163], [-4.176, -5.055, 11.11], [-8.634, -4.297, 12.765], [-1.887, -1.198, 12.938], [-5.18, -2.788, 12.884], [-4.808, -7.496, 12.811], [-4.647, -0.007, 12.798], [-7.985, -1.492, 12.905], [-6.145, -5.096, 12.846], [-6.053, 2.379, 12.415], [-2.663, -3.664, 12.839], [-4.1, -5.11, 14.332], [-4.315, 2.393, 14.29], [-6.992, 1.019, 14.33], [-2.92, -7.325, 14.724], [-2.869, 0.278, 14.756], [-6.014, -1.298, 14.728], [-6.745, -3.842, 15.147], [-6.679, 3.67, 15.108], [-3.425, -2.315, 15.124], [-5.18, -6.801, 16.199], [-5.064, 0.652, 16.301], [-8.292, -0.81, 16.178], [-4.434, -4.274, 16.641], [-4.472, 3.25, 16.651], [-1.209, -2.835, 16.66], [-5.56, -2.084, 17.048], [-8.973, -3.687, 17.034], [-2.291, -0.587, 17.067], [-3.527, -5.64, 18.531], [-3.748, 1.824, 18.566], [-6.833, 0.286, 18.596], [-6.319, -4.531, 18.557], [-6.343, 3.032, 18.585], [-3.092, -2.953, 18.597], [-7.627, -2.157, 18.494], [-1.327, 1.174, 18.565], [-4.34, -0.581, 18.675], [-5.659, -2.153, 20.089], [-8.966, -3.73, 20.092], [-2.17, -0.58, 20.087], [-4.423, -4.312, 20.481], [-4.428, 3.209, 20.506], [-1.212, -2.845, 20.572], [-8.287, -0.874, 20.814], [-5.102, -6.781, 20.984], [-5.155, 0.664, 20.972]]}}], "notes_on_the_results": {"notes": ["in cell 2 the two interfaces together are rich in the semiconductor's anions, as the search could choose among a face's endings and add atoms; a real contact with fewer to draw on could have another barrier", "the search could add or remove atoms at the chemical potentials given, as if from a reservoir, and the interface energy includes what that gained; had the two crystals been their only source, with pure elements left over, the same cells would give 2.38 J/m², or less if those elements reacted in turn"]}, "run_times": ["structure search with the learned potential PET-MAD, 2 runs (199 to 226 atoms): 1,209 to 1,517 s each on 16 vCPUs (AMD EPYC).", "r²SCAN relaxation in our DFT code, 2 runs (199 to 226 atoms): 309 to 393 s each on 16 vCPUs (Intel Xeon).", "r²SCAN single point in our DFT code (226 atoms): 3,091 s on 16 vCPUs (AMD EPYC).", "r²SCAN single point in our DFT code (199 atoms): 561 s on 16 vCPUs (Intel Xeon)."]}